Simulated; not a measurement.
{"formula": "La2Rh3In5", "space_group": "Cmc2_1", "property": "electric field gradients and quadrupole couplings", "method": {"name": "r²SCAN", "program": "dft", "known_error": "In our tests on 74 crystals, 83 quadrupole couplings of various elements lay typically 10% from the measured ones, and within 25% four times in five, though small ones can be far off."}, "notes": ["The gradients are for atoms at rest. Vzz is the tensor's principal value of largest size. A coupling is the size of eQVzz/h, for the isotope's tabulated quadrupole moment Q (Stone, IAEA, INDC(NDS)-0833, 2021). A site's number counts its element's sites in the structure's order.", "Spin–orbit coupling is left out, which can move the gradients at and beside In. In our tests it moved some heavy elements' by next to nothing, and Bi's in Bi₂Se₃ by over half."], "caution": "Some of these results are doubtful; see the notes after them.", "structure": {"cell": {"a": 4.527, "b": 26.593, "c": 7.4}, "sites": [["La", "4a", 0, 0.0294, 0], ["La", "4a", 0, 0.3251, 0.1011], ["Rh", "4a", 0, 0.1077, 0.7742], ["Rh", "4a", 0, 0.2683, 0.6127], ["Rh", "4a", 0, 0.4531, 0.7884], ["In", "4a", 0, 0.0974, 0.3939], ["In", "4a", 0, 0.2059, 0.9109], ["In", "4a", 0, 0.2105, 0.3068], ["In", "4a", 0, 0.3703, 0.5534], ["In", "4a", 0, 0.4482, 0.1687]], "relaxed_in": "r²SCAN", "starting_structure": "a calculated one from the Alexandria database"}, "values": {"sites": {"La1": {"Vzz_1e21_V_per_m2": 11.9, "asymmetry": 0.13, "isotope": "139La", "quadrupole_coupling_size_MHz": 59.4, "highest_NQR_line_MHz": 12.7}, "La2": {"Vzz_1e21_V_per_m2": 11.7, "asymmetry": 0.66, "isotope": "139La", "quadrupole_coupling_size_MHz": 58.2, "highest_NQR_line_MHz": 11.9}, "Rh1": {"Vzz_1e21_V_per_m2": 12.5, "asymmetry": 0.0}, "Rh2": {"Vzz_1e21_V_per_m2": -3.11, "asymmetry": 0.47}, "Rh3": {"Vzz_1e21_V_per_m2": -6.58, "asymmetry": 0.48}, "In1": {"Vzz_1e21_V_per_m2": 10.5, "asymmetry": 0.9, "Vzz_axis": "at 84° to its shortest bond (to Rh)", "isotope": "115In", "quadrupole_coupling_size_MHz": 195, "highest_NQR_line_MHz": 30.3}, "In2": {"Vzz_1e21_V_per_m2": -6.62, "asymmetry": 0.77, "Vzz_axis": "at 61° to its shortest bond (to Rh)", "isotope": "115In", "quadrupole_coupling_size_MHz": 124, "highest_NQR_line_MHz": 19.6}, "In3": {"Vzz_1e21_V_per_m2": 10.4, "asymmetry": 0.5, "Vzz_axis": "at 42° to its shortest bond (to Rh)", "isotope": "115In", "quadrupole_coupling_size_MHz": 194, "highest_NQR_line_MHz": 31.7}, "In4": {"Vzz_1e21_V_per_m2": -13.5, "asymmetry": 0.36, "Vzz_axis": "at 18° to its shortest bond (to Rh)", "isotope": "115In", "quadrupole_coupling_size_MHz": 253, "highest_NQR_line_MHz": 41.6}, "In5": {"Vzz_1e21_V_per_m2": -7.74, "asymmetry": 0.6, "Vzz_axis": "towards a neighbouring Rh", "isotope": "115In", "quadrupole_coupling_size_MHz": 144, "highest_NQR_line_MHz": 23.4}}}, "ground_state": {"method": "r²SCAN", "program": "dft", "energy_above_hull_meV_per_atom": 40, "magnetic_order": "none"}, "notes_on_the_results": {"notes": ["By Löwdin's projections, In1's p orbital along the axis of Vzz holds 0.60 electrons, and the two across it 0.71 each on average; In3's p orbital along the axis of Vzz holds 0.62 electrons, and the two across it 0.72 each on average; In4's p orbital along the axis of Vzz holds 0.71 electrons, and the two across it 0.59 each on average. These counts move charge from anions to cations, so they compare only between sites with like neighbours, and to about 0.03 electron. In our tests an imbalance of under 0.2 electron followed the gradient poorly.", "At La1, La2, Rh1, Rh2 and Rh3, a coarser mesh of k-points may change the gradient by up to a quarter, or by 0.04 × 10²¹ V/m² where it is small.", "Where the asymmetry is near 1, Vzz's sign and axis say little."]}, "run_times": {"this_property": ["r²SCAN single point with electric field gradients, 2 runs (20 atoms): 63 s (288 k-points) and 1.9 min (450 k-points) on 16 vCPUs (Intel Xeon).", "r²SCAN single point (20 atoms, 288 k-points): 90 s on 16 vCPUs (Intel Xeon).", "Together these used 71 vCPU-minutes."]}}